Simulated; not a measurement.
{"formula": "SrZnAsF", "space_group": "P4/nmm", "property": "phonon spectrum", "method": {"name": "harmonic phonons by finite displacements in r²SCAN", "program": "The DFT code for the forces and phonopy 4.13 for the interpolation, with our own scripts for the force constants and sums", "known_error": "In our tests of r²SCAN on insulators without moments, the highest optical frequency at Γ, without any longitudinal shift, was typically 1.3% from the measured one (91 crystals) and the entropy at 298 K 1.2% (62), with nine in ten within about 6 and 4%, but one soft polar mode was 30% too low."}, "notes": ["The force constants are from frozen waves at 7 distinct wavevectors, on a superlattice that is at least 11 Å across.", "The LO–TO splitting is from Born charges and ε∞ found by perturbation theory with r²SCAN.", "The optical frequencies at Γ are without the shift of the longitudinal modes.", "The sums over the modes are given whether or not the crystal survives to each temperature, and leave out anharmonicity and thermal expansion.", "An instability between the calculated wavevectors could be missed, as could a weak one to a uniform strain.", "The Debye temperature is that of a Debye spectrum with the same mean frequency, and can lie far from the usual one, which rests on the sound waves.", "The dispersion's lines are in the reciprocal axes of the conventional cell, and run from Γ up to the wave that doubles the primitive cell. A point with * is interpolated, which is least sure for the lowest branches, and can make a real mode imaginary. At ζ = 0 the longitudinal modes have their shift for that direction."], "values": {"has_imaginary_modes": false, "highest_frequency_cm-1": 373, "optical_frequencies_at_gamma_cm-1": [73, 73, 86, 86, 95, 118, 118, 128, 150, 150, 165, 179, 179, 194, 215, 228, 230, 230, 291, 296, 296], "highest_longitudinal_frequency_at_gamma_cm-1": 373, "frequencies_at_zone_boundary_cm-1": {"Z": [44, 44, 45, 45, 63, 79, 100, 100, 112, 112, 128, 150, 150, 176, 180, 180, 191, 227, 230, 230, 239, 296, 296, 373], "X": [70, 70, 77, 77, 95, 95, 102, 102, 130, 130, 160, 160, 165, 165, 190, 190, 204, 204, 246, 246, 264, 264, 286, 286], "R": [78, 78, 81, 81, 86, 86, 94, 94, 127, 127, 165, 165, 168, 168, 189, 189, 202, 202, 245, 245, 264, 264, 288, 288], "M": [82, 82, 103, 103, 103, 103, 116, 116, 125, 125, 165, 165, 176, 176, 185, 185, 205, 205, 208, 208, 240, 240, 325, 325], "A": [83, 83, 103, 103, 104, 104, 115, 115, 123, 123, 168, 168, 180, 180, 180, 180, 205, 205, 209, 209, 240, 240, 323, 323]}, "dispersion_cm-1": {"(ζ, 0, 0)": {"ζ = 0": [0, 0, 0, 73, 73, 86, 86, 95, 118, 118, 128, 150, 165, 179, 179, 185, 194, 215, 228, 230, 271, 291, 296, 296], "ζ = 1/8*": [22, 26, 46, 75, 76, 87, 89, 103, 115, 126, 127, 152, 163, 179, 180, 186, 194, 211, 229, 232, 273, 281, 294, 297], "ζ = 1/4*": [42, 54, 77, 80, 82, 88, 91, 109, 122, 124, 145, 155, 159, 177, 182, 186, 197, 207, 232, 239, 266, 278, 287, 295], "ζ = 3/8*": [61, 71, 74, 83, 88, 89, 101, 109, 128, 128, 156, 159, 159, 172, 187, 187, 202, 205, 237, 251, 255, 277, 282, 291], "ζ = 1/2": [70, 70, 77, 77, 95, 95, 102, 102, 130, 130, 160, 160, 165, 165, 190, 190, 204, 204, 246, 246, 264, 264, 286, 286]}, "(ζ, ζ, 0)": {"ζ = 0": [0, 0, 0, 73, 73, 86, 86, 95, 118, 118, 128, 150, 165, 179, 179, 185, 194, 215, 228, 230, 271, 291, 296, 296], "ζ = 1/8*": [36, 41, 58, 78, 79, 84, 100, 107, 123, 123, 126, 155, 162, 179, 181, 187, 195, 209, 226, 231, 275, 280, 286, 302], "ζ = 1/4*": [68, 70, 77, 85, 90, 108, 113, 114, 117, 128, 143, 160, 165, 176, 181, 183, 201, 208, 218, 236, 257, 261, 300, 312], "ζ = 3/8*": [77, 81, 92, 96, 104, 108, 110, 117, 126, 126, 160, 168, 173, 176, 179, 184, 206, 208, 209, 222, 239, 250, 318, 321], "ζ = 1/2": [82, 82, 103, 103, 103, 103, 116, 116, 125, 125, 165, 165, 176, 176, 185, 185, 205, 205, 208, 208, 240, 240, 325, 325]}, "(0, 0, ζ)": {"ζ = 0": [0, 0, 0, 73, 73, 86, 86, 112, 118, 118, 128, 150, 150, 165, 179, 179, 194, 228, 230, 230, 239, 296, 296, 373], "ζ = 1/8*": [12, 12, 18, 69, 69, 89, 89, 109, 117, 117, 128, 150, 150, 167, 179, 179, 194, 228, 230, 230, 239, 296, 296, 373], "ζ = 1/4*": [23, 23, 36, 62, 62, 94, 94, 100, 116, 116, 128, 150, 150, 171, 179, 179, 193, 228, 230, 230, 239, 296, 296, 373], "ζ = 3/8*": [34, 34, 52, 54, 54, 88, 98, 98, 114, 114, 128, 150, 150, 175, 180, 180, 192, 227, 230, 230, 239, 296, 296, 373], "ζ = 1/2": [44, 44, 45, 45, 63, 79, 100, 100, 112, 112, 128, 150, 150, 176, 180, 180, 191, 227, 230, 230, 239, 296, 296, 373]}}, "density_of_states": {"bin_width_cm-1": 20, "percent_of_modes": [0, 1, 2, 8, 11, 12, 8, 5, 12, 9, 8, 6, 5, 3, 4, 4, 1, 0, 0]}, "mean_frequency_cm-1": 165, "mean_frequency_by_element_cm-1": {"Sr": 126, "Zn": 130, "As": 152, "F": 252}, "debye_temperature_of_the_mean_frequency_K": 316, "widest_gap_cm-1": 0, "zero_point_energy_meV_per_atom": 30.7, "vibrational_free_energy_meV_per_atom": {"50 K": 30, "100 K": 26, "200 K": 7, "298 K": -24, "600 K": -159, "1000 K": -399}, "vibrational_entropy_J_per_K_mol_atoms": {"50 K": 3.5, "100 K": 11.6, "200 K": 25.0, "298 K": 34.1, "600 K": 51.0, "1000 K": 63.6}, "isochoric_heat_capacity_J_per_K_mol_atoms": {"50 K": 7.4, "100 K": 16.0, "200 K": 21.9, "298 K": 23.5, "600 K": 24.6, "1000 K": 24.8}, "isochoric_specific_heat_at_298_K_J_per_g_K": 0.38, "mean_on_site_force_constant_N_per_m": {"Sr": 95, "Zn": 74, "As": 113, "F": 74}, "rms_displacement_along_one_axis_at_298_K_Å": {"Sr": 0.095, "Zn": 0.107, "As": 0.091, "F": 0.102}, "rms_displacement_along_one_axis_at_0_K_Å": {"Sr": 0.042, "Zn": 0.048, "As": 0.042, "F": 0.062}, "rms_displacement_by_axis_at_298_K_Å": {"Sr": {"c": 0.1, "perpendicular to c": 0.092}, "Zn": {"c": 0.114, "perpendicular to c": 0.103}, "As": {"c": 0.095, "perpendicular to c": 0.09}, "F": {"c": 0.107, "perpendicular to c": 0.1}}}, "structure": {"origin_choice": 2, "cell": {"a": 4.099, "c": 9.124}, "sites": [["Sr", "2c", 0.25, 0.25, 0.3468], ["Zn", "2a", 0.75, 0.25, 0], ["As", "2c", 0.25, 0.25, 0.8318], ["F", "2b", 0.75, 0.25, 0.5]], "relaxed_in": "r²SCAN", "starting_structure": "a calculated one from the Materials Project"}, "ground_state": {"method": "r²SCAN", "program": "dft", "energy_above_hull_meV_per_atom": 0, "magnetic_order": "none"}, "notes_on_the_results": {"notes": ["The zone's boundary is listed only where a wave doubles the cell. The softest mode there has 55% of its kinetic energy on Zn and 41% on As, and moves the atoms mostly perpendicular to c. Zn moves furthest.", "The spectrum has no gap wider than 6 cm⁻¹.", "The remaining notes are on the crystal's structure and ground state.", "At its size, the gap in r²SCAN is typically 20 to 40% too narrow, by our tests, and can be under half the real one."]}, "run_times": {"this_property": ["r²SCAN single point, 9 runs (8 atoms, 144 k-points): 8 to 36 s each on 4 vCPUs (AMD EPYC), summing to 3.1 min.", "r²SCAN single point, 22 runs: from 13 s (16 atoms, 72 k-points) to 48 s (32 atoms, 36 k-points) on 16 vCPUs (AMD EPYC), summing to 8.7 min.", "r²SCAN DFPT permittivity and Born charges with their ground state (8 atoms, 144 k-points, 1,152-point k-mesh for the density and further k-points of its own for the field's response): 59 s on 16 vCPUs (AMD EPYC).", "phonopy, phonon spectrum and thermal properties from given force constants (8 atoms): 2 s on 4 vCPUs (AMD EPYC).", "phonopy, phonon density of states from given force constants (8 atoms): 2 s on 4 vCPUs (AMD EPYC).", "phonopy, phonon dispersion from given force constants (8 atoms): 2 s on 4 vCPUs (AMD EPYC).", "Together these used 2.8 vCPU-hours."]}}